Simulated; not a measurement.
{"material": "amorphous Ti₆₂Ta₂₆Al₆Zr₆ oxide", "family": "amorphous high-κ oxides", "design": {"base": "Ti", "second": "Ta", "second_percent": 26, "third": "Al", "third_percent": 6, "fourth": "Zr", "fourth_percent": 6, "nitrogen": 0}, "nominal_atomic_percent": {"Al": 1.94, "O": 67.74, "Ta": 8.39, "Ti": 20.0, "Zr": 1.94}, "method": "One cell of this glass, which learned potentials quenched from the melt and DFT then relaxed. One cell's values scatter about the glass's. Springs kept the hot anions from pairing. So fast a quench leaves more disorder than a real glass has, and the composition may really crystallise or unmix. VASP then calculated the cells in r²SCAN+rVV10 at one k-point, without spin. A cell counts as relaxed if no force is over 0.15 eV/Å. A learned potential proposes how the ions follow a strain or a field, and directions in which it slides are pinned. That can leave one cell's modulus a fifth too high. The moduli are Voigt's averages, an upper bound. Neighbours are counted within 1.32 times the cation's usual distance to its three nearest anions, and their means are over the cations. The mean bond length averages each kind of bond's median. The formation energy is from the elements' crystals and molecules, whose runs had their own cutoff and k-meshes, with no correction. The electrons' responses are plain r²SCAN's. The spectrum is of independent electrons on a finer mesh, with the empty bands raised by HSE06's shift. Tauc's line is fitted where α is 30,000 to 200,000 per cm, and no gap is given where it ends well below the cells' lowest transitions. The index is at 633 nm, from ε∞ in a finite field, with that spectrum's dispersion.", "check_against_measurements": {"summary": "Against measurements on dense films and bulk glasses of oxides and oxynitrides, this method's mean error, and its root-mean-square error in a change, were: density 1% low and 5% (45 cases); Young's modulus 18% low and 21% (29 cases); index 1% high and 3% (34 cases); dielectric constant κ 3% low and 37% (76 cases); Tauc gap 13% low and 23% (31 cases, and 1 with no value). Over amorphous materials of all sorts, they were 1% high and 2% for 50 bond lengths, and 1% high and 13% for 53 coordination numbers. No formation energy or thermal conductivity was compared.", "properties": {"density": {"bar": "met", "least_change_taken_as_resolved": "12%"}, "Young's modulus": {"bar": "missed, with an error in a change of 21% (23% among films), against a bar of 11% and 64% for predicting no change", "least_change_taken_as_resolved": "26%"}, "refractive index": {"bar": "missed, with an error in a change of 4.1% among films, against a bar of 3.5% and 19% for predicting no change", "least_change_taken_as_resolved": "7%"}, "dielectric constant κ": {"bar": "missed, with an error in a change of 37% (45% among films), against a bar of 15% and 90% for predicting no change", "least_change_taken_as_resolved": "57%"}, "Tauc gap": {"bar": "missed, with an error in a change of 23%, against a bar of 9% and 39% for predicting no change", "least_change_taken_as_resolved": "26%"}, "mean bond length": {"bar": "missed, with an error in a change of 2.7% among films, against a bar of 2% and 22% for predicting no change", "least_change_taken_as_resolved": "4%"}, "mean coordination number": {"bar": "missed, with an error in a change of 13% (15% among films), against a bar of 10% and 69% for predicting no change", "least_change_taken_as_resolved": "17%"}}}, "atoms_in_the_cell": {"Al": 1, "O": 68, "Ta": 9, "Ti": 20, "Zr": 2}, "density_g_per_cm3": 5.395, "youngs_modulus_gpa": 127.269, "mean_coordination": 5.812, "mean_bond_length_angstrom": 1.968, "formation_energy_ev_per_atom": -3.22, "static_dielectric_constant": 27.585, "refractive_index": 2.309, "tauc_gap_ev": 4.169, "bulk_modulus_gpa": 114.885, "shear_modulus_gpa": 48.378, "electronic_dielectric_constant": 5.049, "hse06_gap_between_levels_at_gamma_ev": 4.182, "failures": [], "structure_from_the_learned_potential": {"cubic_cell_side_angstrom": 10.61, "positions_angstrom": {"Al": [[5.757, 7.459, 2.178]], "O": [[6.776, 2.807, 1.917], [1.131, 1.243, 4.517], [4.374, 8.521, 2.227], [7.13, 9.893, 7.731], [9.399, 8.695, 1.403], [4.409, 9.603, 10.52], [10.555, 5.346, 7.356], [8.381, 9.855, 5.108], [7.208, 7.838, 3.017], [10.458, 9.888, 3.568], [1.496, 3.816, 8.525], [8.869, 7.418, 6.956], [5.758, 6.31, 8.365], [9.099, 5.083, 5.024], [7.887, 3.585, 6.902], [4.212, 0.07, 6.36], [2.28, 7.89, 7.219], [0.849, 3.473, 5.364], [6.708, 1.745, 5.049], [2.0, 8.69, 0.581], [5.55, 9.672, 4.392], [1.377, 6.055, 5.51], [2.043, 9.74, 8.926], [9.13, 7.312, 4.197], [6.711, 6.029, 5.715], [5.68, 7.112, 0.477], [7.126, 3.957, 4.006], [1.786, 3.738, 0.361], [9.829, 10.002, 7.39], [4.88, 8.949, 8.215], [4.425, 3.692, 1.996], [8.06, 5.414, 8.557], [6.599, 4.637, 0.023], [5.946, 1.783, 10.377], [0.853, 5.889, 10.098], [9.375, 2.782, 3.709], [9.821, 3.493, 9.782], [4.257, 4.082, 4.511], [9.383, 1.602, 5.93], [1.379, 10.569, 6.526], [8.219, 5.379, 2.278], [2.989, 2.586, 6.78], [1.929, 4.359, 3.096], [7.138, 10.318, 10.371], [3.822, 1.043, 9.3], [0.777, 1.705, 2.183], [9.029, 6.267, 10.582], [3.072, 5.978, 1.21], [1.122, 1.142, 10.345], [0.46, 8.35, 5.64], [5.574, 6.0, 3.146], [8.887, 1.991, 1.021], [3.821, 1.313, 4.123], [2.598, 9.543, 4.199], [3.324, 6.898, 9.502], [10.393, 3.99, 1.866], [4.218, 7.488, 5.859], [7.625, 8.044, 9.485], [5.777, 1.305, 7.787], [7.864, 10.489, 2.55], [10.34, 8.326, 9.128], [5.356, 3.85, 7.276], [2.815, 0.187, 1.823], [3.115, 5.417, 7.567], [5.498, 0.793, 2.268], [2.932, 6.764, 3.709], [4.103, 3.77, 9.625], [0.447, 6.772, 1.905]], "Ta": [[4.188, 7.291, 7.782], [10.072, 6.588, 5.76], [2.469, 7.813, 5.147], [7.267, 0.991, 1.163], [10.13, 10.585, 5.552], [7.544, 6.017, 3.971], [2.659, 10.605, 10.465], [5.633, 10.52, 9.186], [1.661, 4.422, 6.743]], "Ti": [[6.755, 5.028, 7.228], [4.392, 10.207, 3.151], [4.395, 2.593, 8.055], [7.033, 6.404, 9.966], [3.832, 5.163, 3.19], [0.636, 3.036, 3.552], [9.823, 5.127, 9.189], [3.524, 7.762, 0.576], [0.301, 2.599, 0.433], [5.401, 3.46, 0.403], [8.482, 3.611, 2.299], [0.944, 9.086, 7.775], [1.294, 5.26, 1.557], [2.537, 4.966, 9.553], [8.597, 8.732, 8.166], [8.736, 9.009, 3.1], [2.845, 0.936, 5.785], [1.383, 0.157, 3.06], [10.324, 7.547, 0.377], [8.227, 2.963, 5.327]], "Zr": [[5.365, 2.625, 3.582], [6.344, 0.003, 5.968]]}}, "structure_relaxed_by_dft": {"cubic_cell_side_angstrom": 10.612, "positions_angstrom": {"Al": [[5.743, 7.462, 2.182]], "O": [[6.774, 2.799, 1.931], [1.124, 1.238, 4.51], [4.366, 8.528, 2.224], [7.134, 9.893, 7.735], [9.416, 8.697, 1.43], [4.402, 9.606, 10.516], [10.577, 5.348, 7.351], [8.384, 9.853, 5.095], [7.199, 7.85, 3.012], [10.464, 9.887, 3.584], [1.513, 3.808, 8.532], [8.876, 7.418, 6.972], [5.756, 6.306, 8.382], [9.094, 5.077, 5.019], [7.896, 3.598, 6.905], [4.212, 0.097, 6.36], [2.281, 7.89, 7.211], [0.841, 3.478, 5.359], [6.725, 1.755, 5.034], [1.98, 8.677, 0.585], [5.55, 9.682, 4.4], [1.382, 6.056, 5.504], [2.063, 9.712, 8.921], [9.121, 7.315, 4.211], [6.713, 6.044, 5.735], [5.659, 7.099, 0.486], [7.118, 3.972, 4.009], [1.775, 3.729, 0.362], [9.833, 9.989, 7.376], [4.883, 8.943, 8.209], [4.437, 3.702, 2.002], [8.059, 5.431, 8.57], [6.639, 4.629, 0.038], [5.944, 1.794, 10.377], [0.864, 5.897, 10.1], [9.366, 2.784, 3.686], [9.845, 3.53, 9.78], [4.259, 4.088, 4.526], [9.378, 1.597, 5.909], [1.374, 10.588, 6.539], [8.225, 5.394, 2.284], [2.999, 2.598, 6.77], [1.935, 4.344, 3.088], [7.133, 10.315, 10.378], [3.813, 1.045, 9.296], [0.782, 1.715, 2.184], [9.046, 6.297, 10.581], [3.063, 5.97, 1.205], [1.094, 1.113, 10.347], [0.452, 8.36, 5.646], [5.575, 6.003, 3.151], [8.891, 2.006, 1.002], [3.812, 1.315, 4.11], [2.594, 9.558, 4.209], [3.321, 6.892, 9.503], [10.391, 3.992, 1.861], [4.217, 7.494, 5.852], [7.605, 8.041, 9.481], [5.789, 1.3, 7.787], [7.885, 10.51, 2.557], [10.338, 8.341, 9.136], [5.364, 3.851, 7.299], [2.807, 0.174, 1.817], [3.131, 5.419, 7.551], [5.498, 0.786, 2.262], [2.94, 6.765, 3.693], [4.107, 3.777, 9.64], [0.449, 6.762, 1.915]], "Ta": [[4.192, 7.277, 7.773], [10.08, 6.585, 5.766], [2.464, 7.807, 5.141], [7.264, 0.991, 1.168], [10.152, 10.59, 5.54], [7.524, 6.026, 3.978], [2.654, 10.594, 10.456], [5.63, 10.508, 9.185], [1.691, 4.403, 6.745]], "Ti": [[6.762, 5.035, 7.245], [4.394, 10.209, 3.155], [4.402, 2.581, 8.056], [7.054, 6.402, 9.99], [3.82, 5.153, 3.196], [0.626, 3.033, 3.552], [9.84, 5.164, 9.184], [3.514, 7.729, 0.581], [0.277, 2.579, 0.418], [5.409, 3.464, 0.406], [8.471, 3.627, 2.283], [0.938, 9.078, 7.773], [1.27, 5.235, 1.557], [2.543, 4.959, 9.566], [8.601, 8.736, 8.179], [8.718, 9.013, 3.144], [2.84, 0.934, 5.776], [1.38, 0.156, 3.042], [10.351, 7.58, 0.399], [8.246, 2.997, 5.322]], "Zr": [[5.37, 2.622, 3.589], [6.373, 0.012, 5.966]]}}, "run_times": ["melt and quench on the learned potential PET-MAD-S 1.6 (with VASP's single points, to correct its pressure), 6 runs (96 to 100 atoms): 7,354 to 8,435 s each on 4 vCPUs (AMD EPYC).", "r²SCAN+rVV10 relaxation in VASP, 6 runs (96 to 100 atoms): 483 to 4,111 s each on 16 vCPUs (AMD EPYC, Intel Xeon).", "r²SCAN response to a field in VASP, 4 runs (99 to 100 atoms): 1,013 to 2,225 s each on 16 vCPUs (AMD EPYC, Intel Xeon).", "r²SCAN+rVV10 force constants in VASP, 4 runs (99 to 100 atoms): 497 to 1,545 s each on 16 vCPUs (AMD EPYC, Intel Xeon).", "r²SCAN+rVV10 elastic constants in VASP, 5 runs (99 to 100 atoms): 809 to 2,071 s each on 16 vCPUs (AMD EPYC, Intel Xeon).", "HSE06 levels in VASP, 4 runs (99 to 100 atoms): 225 to 465 s each on 16 vCPUs (AMD EPYC, Intel Xeon).", "r²SCAN optical spectrum in VASP, 4 runs (99 to 100 atoms): 757 to 1,057 s each on 16 vCPUs (AMD EPYC).", "r²SCAN+rVV10 elastic constants in VASP, with no result: 1,020 s on 16 vCPUs (Intel Xeon)."]}